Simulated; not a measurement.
{"formula": "CsPuSbO6", "space_group": "Imma", "property": "altermagnetism and spin splitting", "method": {"name": "r²SCAN", "program": "dft", "known_error": "Its classing of a given order agreed with a second analysis for all 137 antiferromagnets in our tests, and r²SCAN overstated the largest splitting by 40% in the one metal that we set against photoemission (Yang et al., arXiv:2405.12575)."}, "notes": ["The remaining notes are on the crystal's structure and ground state.", "A partly filled 5f shell has several states in r²SCAN, and a calculation can end in one that is up to 0.1 eV per atom above the lowest, with another gap and another ranking of the magnetic orders.", "The moments on plutonium are the spins alone, without the orbital moment, which opposes the spin and is usually as large or larger. The real moments on plutonium, and their order, may be quite different, or they may vanish.", "r²SCAN puts the filled 5f levels of plutonium too high and the empty ones too low, so the real gap may be much wider than r²SCAN's, as it was by 1.5 to 2 eV in our tests of three dioxides.", "The ground state's two gaps alone don't show whether spin–orbit coupling has inverted the bands.", "With spin–orbit coupling a gap in r²SCAN is usually too narrow, unless the bands are inverted, so it needn't be nearer the real one than the gap without.", "r²SCAN can choose the wrong magnetic order, or give one to a crystal that really has none."], "structure": {"cell": {"a": 7.283, "b": 7.791, "c": 10.726}, "sites": [["Cs", "4e", 0, 0.25, 0.6181], ["Pu", "4a", 0, 0, 0], ["Sb", "4c", 0.25, 0.25, 0.25], ["O", "4e", 0, 0.25, 0.3172], ["O", "4e", 0, 0.25, 0.9298], ["O", "16j", 0.1964, 0.066, 0.1262]], "relaxed_in": "r²SCAN", "starting_structure": "a calculated one from the Alexandria database"}, "values": {"is_altermagnet": true, "largest_spin_moment_within_a_sphere_μB": 2.04, "wave_type": "d", "mean_splitting_in_the_top_1_eV_of_filled_states_eV": 0.019, "mean_splitting_in_the_bottom_1_eV_of_empty_states_eV": 0.014, "largest_splitting_in_those_filled_states_eV": 0.108, "is_clearly_below_other_sorts_of_order": true, "best_other_order_less_best_altermagnet_meV_per_magnetic_atom": 1.2}, "ground_state": {"method": "r²SCAN", "program": "dft", "energy_above_hull_meV_per_atom": 40, "magnetic_order": "antiferromagnetic"}, "notes_on_the_results": {"notes": ["In the calculated order, spins are opposed in all of the Pu–Pu pairs at 3.90 Å. The real crystal's pattern can be another.", "It is an altermagnet, of d-wave type. No translation or inversion takes one spin's atoms to the other's, but a twofold rotation does. So the two spins' bands are split, with a sign that changes across two surfaces through Γ. Of the orders that were searched, the best that isn't an altermagnet lies 1.2 meV per Pu higher. That compares the best order of each sort on the structure and k-points of the search's rougher runs, and so leaves out what each gains by relaxing. An order that alternates from cell to cell is no altermagnet. For each of the 4 distinct ways to double the cell, the one that is most like this order was also run, with no atom moved from this order's own relaxed structure. The lowest of those, which alternates across the (101) planes, lies 1.3 meV per Pu higher. The energy that is given for the best other order counts the lowest of the doubled cells too.", "The splittings leave out spin–orbit coupling, and are between each band and the same band of the other spin at its k-point. A mean splitting is over a mesh of 251 k-points that is skewed to keep off the planes where symmetry allows no splitting. The largest splitting found in the top 1 eV of the filled states is 0.11 eV, between −0.92 and −0.81 eV from the valence top, at the zone-boundary point k = (0, 0.5, 0.5). Bands are paired in order of energy, which understates a splitting where they cross. Here k is in the reciprocal axes of the conventional cell."]}, "run_times": {"this_property": ["r²SCAN single point with band energies (18 atoms, 5×5×5 k-mesh, bands at 125 k-points, spin-polarised): 87 s on 16 vCPUs (Intel Xeon).", "r²SCAN single point, 5 runs (spin-polarised): from 39 s (18 atoms, 4×4×4 k-mesh) to 3.3 min (36 atoms, 32 k-points) on 16 vCPUs (Intel Xeon), summing to 9.2 min.", "Together these used 2.8 vCPU-hours."]}}